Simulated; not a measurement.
{"formula": "ErPdSb", "space_group": "F-43m", "property": "relaxed structure and ground state", "method": {"name": "vdW-DF-cx", "program": "VASP 6.6.1", "in_general": "The crystal is relaxed with density functional theory in VASP, a plane-wave PAW code, using vdW-DF-cx, a nonlocal van der Waals functional, with spin. DFT starts from a learned potential's guess (PET-MAD or PET-OMat) where that lies near the starting structure, and from the starting structure too where the guess goes far. A few collinear magnetic orders are tried wherever a moment survives, and the relaxation keeps the starting symmetry unless such an order lowers it. All this is at 0 K, for perfectly ordered crystals, without zero-point energy, spin–orbit coupling or a Hubbard U. VASP gives the energies, forces and stresses, and our own optimiser moves the atoms and the cell, with the stress corrected for the finite cutoff.", "caveats": ["Holding 4f in the core can leave false steps in formation energy against La and Lu, which keep it in the valence. We haven't measured them in vdW-DF-cx. A frozen 4f shell overstates the lanthanides' contraction. In our r²SCAN tests against measured cells, insulators' volumes were typically 2% too large with Pr or Nd and 1 to 2% too small with Dy to Tm, against 0.5% too large with Y, La or Lu.", "Our PAW files hold the 4f electrons of Er in the core, as those of a trivalent ion, so its 4f moments and levels are left out unless a method treats that shell by name."]}, "notes": ["Er is calculated as trivalent, with its 4f electrons held in the core, so their moment and levels are left out.", "Holding 4f in the core can leave false steps in formation energy against La and Lu, which keep it in the valence. We haven't measured them in vdW-DF-cx. A frozen 4f shell overstates the lanthanides' contraction. In our r²SCAN tests against measured cells, insulators' volumes were typically 2% too large with Pr or Nd and 1 to 2% too small with Dy to Tm, against 0.5% too large with Y, La or Lu."], "values": {"volume_Å3_per_atom": 22.65, "density_g_per_cm3": 9.67, "formation_energy_eV_per_atom": -1.122, "band_gap_eV": 0.2, "least_direct_gap_eV": 0.91, "magnetic_order_without_4f_moments": "none"}, "structure": {"cell": {"a": 6.477}, "sites": [["Er", "4a", 0, 0, 0], ["Pd", "4c", 0.25, 0.25, 0.25], ["Sb", "4b", 0.5, 0.5, 0.5]], "relaxed_in": "vdW-DF-cx", "starting_structure": "a calculated one from the Materials Project", "before_relaxation": {"space_group": "F-43m", "cell": {"a": 6.524}, "sites": [["Er", "4a", 0, 0, 0], ["Pd", "4c", 0.25, 0.25, 0.25], ["Sb", "4b", 0.5, 0.5, 0.5]]}}, "notes_on_the_results": {"notes": ["Relaxed ErPdSb: space group F-43m, 3 atoms in the primitive cell, 22.65 Å³ per atom, 9.67 g/cm³", "Neighbours: Er has 4 Pd at 2.80 Å and 6 Sb at 3.24 Å. Pd has 4 Er at 2.80 Å and 4 Sb at 2.80 Å. Sb has 4 Pd at 2.80 Å and 6 Er at 3.24 Å.", "Formation energy: −1.122 eV per atom, from hcp Er (space group P6_3/mmc), fcc Pd (space group Fm-3m) and rhombohedral Sb (space group R-3m).", "Magnetism: no moments survive from a start with parallel spins. Er's 4f moment is left out, since its 4f electrons are held in the core.", "Band gap (vdW-DF-cx): 0.20 eV, indirect, from Γ to X. The least direct gap is 0.91 eV, at a point near k = (0.07, 0.05, 0). Here k is in the reciprocal axes of the conventional cell."]}, "run_times": {"this_calculation": ["VASP, vdW-DF-cx single point, 3 runs (3 atoms): from 16 s (4×4×4 k-mesh, spin-polarised, light settings) to 24 s (8×8×8 k-mesh) on 16 vCPUs (AMD EPYC), summing to 61 s.", "The learned potential PET-OMat, finite-difference Hessian to precondition DFT's relaxation (3 atoms): 13 s on 4 vCPUs (AMD EPYC).", "VASP, vdW-DF-cx relaxation (3 atoms, 5×5×5 k-mesh, 3 steps): 39 s on 16 vCPUs (AMD EPYC).", "VASP, vdW-DF-cx single point with band energies (3 atoms, 7×7×7 k-mesh, bands at 109 k-points): 37 s on 16 vCPUs (AMD EPYC).", "Together these used 37 vCPU-minutes."]}}